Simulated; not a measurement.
{"formula": "Mg4Rh2SnGe", "space_group": "P-6m2", "property": "Bader charges", "method": {"name": "r²SCAN, with Bader's analysis of the density", "program": "our DFT code", "known_error": "In our tests on over 100 crystals, our DFT code's and VASP's mean charges of an element differed by 0.01 e in the median, and by about 0.3 e at most, in perchlorates, where our DFT code's match a calculation with all the electrons."}, "notes": ["Sites are numbered by element in the order of the structure's list, and are given only where an element's atoms differ by 0.05 e or more.", "A Bader charge is not an oxidation state: in a salt it's usually smaller, and in an alloy it also counts how the atoms share the space.", "Our own script averages the atoms' charges, and gives any maximum of the density on a bond between two like atoms of a non-metal or metalloid to those atoms.", "Electrons between the atoms, as in an electride, count as an atom's unless the density has a maximum there.", "The values leave out spin–orbit coupling."], "values": {"mean_charges_e": {"Mg": 1.52, "Rh": -2.53, "Sn": -0.38, "Ge": -0.64}, "charges_of_unlike_sites_e": {"Rh1": -2.63, "Rh2": -2.44}, "mean_basin_volumes_Å3": {"Mg": 6.7, "Rh": 34.1, "Sn": 26.7, "Ge": 24.6}}, "structure": {"cell": {"a": 4.41, "c": 8.693}, "sites": [["Mg", "2g", 0, 0, 0.3336], ["Mg", "2h", "1/3", "2/3", 0.1739], ["Rh", "1a", 0, 0, 0], ["Rh", "1d", "1/3", "2/3", 0.5], ["Sn", "1e", "2/3", "1/3", 0], ["Ge", "1f", "2/3", "1/3", 0.5]], "relaxed_in": "r²SCAN", "starting_structure": "a calculated one from the Open Quantum Materials Database"}, "ground_state": {"method": "r²SCAN", "program": "our DFT code", "energy_above_hull_meV_per_atom": 28, "magnetic_order": "none"}, "run_times": {"this_property": ["Our DFT code, r²SCAN single point with Bader charges (8 atoms, 726 k-points): 26 s on 4 vCPUs (AMD EPYC)."]}}